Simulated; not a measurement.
{"formula": "Tl2AgCrI6", "space_group": "R3", "property": "magnetic ground state among collinear orders", "method": {"name": "r²SCAN+U+rVV10 (U = 1 eV on Cr)", "program": "dft", "known_error": "On oxides and halides with a U in our tests, it told rightly whether a magnet has a net moment or is an antiferromagnet in 158 of 184, missed measured ordered moments by 0.3 μB on average, and gave an order to 10 of 11 that really have none. Its competing phases and elements may have used any of our builds. Put on one zero, their energies agreed within 0.13 meV per atom in nine of ten, but about one magnetic run in fifty ended in another state."}, "notes": ["The moments are spins alone, and a site's is that within a sphere whose radius is about 0.4 of its atom's shortest bond.", "A label such as I1 counts that element's sites, in the structure's order.", "The values with spin–orbit coupling rest on a further run, with no atom moved and the spins started along c. All the others leave it out.", "In our tests on five chlorides and bromides, the gap in r²SCAN with a U was up to 1.5 eV too narrow.", "With spin–orbit coupling a gap in r²SCAN+U+rVV10 is usually too narrow, so it needn't be nearer the real one than the gap without."], "caution": "Some of these results are doubtful; see the notes after them.", "structure": {"cell": {"a": 8.152, "c": 18.676}, "sites": [["Tl", "3a", 0, 0, 0], ["Tl", "3a", 0, 0, 0.4692], ["Ag", "3a", 0, 0, 0.1631], ["Cr", "3a", 0, 0, 0.7555], ["I", "9b", 0.0398, 0.6069, 0.5149], ["I", "9b", 0.1022, 0.3575, 0.3417]], "relaxed_in": "r²SCAN+U+rVV10 (U = 1 eV on Cr)", "starting_structure": "a calculated one from the Alexandria database"}, "values": {"magnetic_order": "ferromagnetic", "kind_of_order_is_decided_in_this_method": true, "net_moment_μB_per_formula_unit": 3.0, "magnetisation_T": 0.098, "site_moments_μB": {"Cr": 3.18, "I1": -0.05, "I2": -0.06}, "with_spin_orbit": {"sizes_of_spin_moments_μB": {"Cr": 3.2}, "net_spin_moment_μB_per_formula_unit": 3.03}, "without_it_on_the_same_k_points": {"sizes_of_spin_moments_μB": {"Cr": 3.18}, "net_spin_moment_μB_per_formula_unit": 3.0}, "list_of_orders": [{"order": "parallel spins", "energy_meV_per_magnetic_atom": 0}, {"order": "spins opposed in 1/3 of the Cr–Cr pairs at 7.80 Å", "energy_meV_per_magnetic_atom": 1.6}, {"order": "spins opposed in half of the Cr–Cr pairs at 7.80 Å", "energy_meV_per_magnetic_atom": 2.2}, {"order": "spins opposed in 2/3 of the Cr–Cr pairs at 7.80 Å", "energy_meV_per_magnetic_atom": 2.8}, {"order": "spins opposed in all of the Cr–Cr pairs at 7.80 Å", "energy_meV_per_magnetic_atom": 4.0}]}, "ground_state": {"method": "r²SCAN+U+rVV10", "program": "dft", "energy_above_hull_meV_per_atom": 57}, "notes_on_the_results": {"notes": ["By their coarse meshes of k-points, the list's energies can be several meV off.", "This is the lowest state found from five collinear starts. The list's distances and energies, per Cr, are from rougher runs with fewer k-points, on the structure relaxed from parallel spins. With the full k-points, and relaxed only where that promised a gain, the best other state lies 1.6 meV per Cr higher."]}}